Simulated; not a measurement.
{"formula": "Mg2(BO3)F", "space_group": "R-3c", "property": "band gap", "method": {"name": "HSE06, without phonons or spin–orbit coupling, but for the values that name the coupling", "program": "dft"}, "notes": ["HSE06's band edges were sought on its k-mesh, at points where the ground state's bands lie at or near their edges, and where its own levels pointed to a narrower gap. So a place that symmetry doesn't fix is usually taken from those bands, and is only rough.", "Coordinates of k are in the reciprocal axes of the conventional cell."], "structure": {"cell": {"a": 4.969, "c": 31.071}, "sites": [["Mg", "12c", 0, 0, 0.0601], ["B", "6a", 0, 0, 0.25], ["O", "18e", 0.277, 0, 0.25], ["F", "6b", 0, 0, 0]], "relaxed_in": "r²SCAN", "starting_structure": "a calculated one from the Open Quantum Materials Database"}, "values": {"band_gap_eV": 6.2, "gap_type": "indirect", "valence_top_at": "near k = (0.33, 0.33, 0)", "conduction_bottom_at": "Γ", "least_direct_gap_eV": 6.51, "least_direct_gap_at": "Γ", "band_gap_with_spin_orbit_eV": 6.2}, "ground_state": {"method": "r²SCAN", "program": "dft", "energy_above_hull_meV_per_atom": 103, "band_gap_eV": 5.06, "magnetic_order": "none"}, "notes_on_the_results": {"notes": ["Spin–orbit coupling doesn't change the gap in r²SCAN on this structure, and so is taken not to change HSE06's.", "The remaining notes are on the crystal's structure and ground state.", "Another structure of this formula, a measured one (COD 1511118) in space group Pnma, lies 99 meV per atom below the crystal."], "on_the_method": {"known_error": "In our tests on 19 crystals other than halides to which it gave over 6 eV, HSE06 missed the measured gap, mostly an edge of absorption, by 0.65 eV on average, and was usually too narrow."}}, "run_times": {"this_property": ["HSE06 single point with band energies (14 atoms, 32 k-points, bands at 1 k-point): 13 s on 16 vCPUs (AMD EPYC).", "r²SCAN+SOC single point with band energies (14 atoms, 49 k-points, with a search for the band edges over many further k-points): 12 s on 16 vCPUs (AMD EPYC).", "Together these used 6.7 vCPU-minutes.", "Of these, the runs added for a study of the band edges with spin–orbit coupling (methods run: r²SCAN+SOC) used 3.2 vCPU-minutes.", "A calculation may also rest on runs that weren't added for it."]}}